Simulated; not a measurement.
{"formula": "CuZnP", "space_group": "C2", "property": "electric field gradients and quadrupole couplings", "method": {"name": "r²SCAN", "program": "dft", "known_error": "In our tests on 74 crystals, 83 quadrupole couplings of various elements lay typically 10% from the measured ones, and within 25% four times in five, though small ones can be far off."}, "notes": ["The gradients are for atoms at rest. Vzz is the tensor's principal value of largest size. A coupling is the size of eQVzz/h, for the isotope's tabulated quadrupole moment Q (Stone, IAEA, INDC(NDS)-0833, 2021)."], "caution": "Some of these results are doubtful; see the notes after them.", "structure": {"cell": {"a": 6.956, "b": 4.155, "c": 6.909, "beta": 110.96}, "sites": [["Cu", "4c", 0.1323, 0, 0.4102], ["Zn", "4c", 0.105, 0.3925, 0.8569], ["P", "4c", 0.2277, 0.8659, 0.7564]], "relaxed_in": "r²SCAN", "starting_structure": "a calculated one from the Alexandria database"}, "values": {"sites": {"Cu": {"Vzz_1e21_V_per_m2": 4.65, "asymmetry": 0.54, "Vzz_axis": "at 75° to its shortest bond (to P)", "isotope": "63Cu", "quadrupole_coupling_size_MHz": 24.8, "highest_NQR_line_MHz": 13.0}, "Zn": {"Vzz_1e21_V_per_m2": -3.81, "asymmetry": 0.44, "isotope": "67Zn", "quadrupole_coupling_size_MHz": 11.2, "highest_NQR_line_MHz": 3.25}, "P": {"Vzz_1e21_V_per_m2": 1.79, "asymmetry": 0.24}}}, "ground_state": {"method": "r²SCAN", "program": "dft", "energy_above_hull_meV_per_atom": 70, "magnetic_order": "none"}, "notes_on_the_results": {"notes": ["By Löwdin's projections, Cu's d orbitals hold 9.80 electrons, and dxy + dx²−y² − (dxz + dyz)/2 − dz² is −0.06, with z along the axis of Vzz. These counts move charge from anions to cations, so they compare only between sites with like neighbours, and to about 0.03 electron. A positive imbalance makes Vzz more positive, but uneven p orbitals, which aren't counted, often outweigh it.", "At Zn and P, a coarser mesh of k-points may change the gradient by up to a quarter, or by 0.04 × 10²¹ V/m² where it is small.", "The remaining notes are on the crystal's structure and ground state.", "Started from a learned potential's guess instead, DFT relaxes the crystal into another form, with space group R-3m and 14.89 Å³ per atom, which is 4 meV per atom lower.", "The ground state's bands, in r²SCAN, touch or overlap only slightly, and that functional can close a real gap."]}, "run_times": {"this_property": ["r²SCAN single point with electric field gradients, 2 runs (6 atoms): 26 s (2,048 k-points) and 58 s (4,400 k-points) on 16 vCPUs (Intel Xeon).", "r²SCAN single point (6 atoms, 1,008 k-points): 70 s on 4 vCPUs (Intel Xeon).", "Together these used 27 vCPU-minutes."]}}